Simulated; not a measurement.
{"fragment": "CH2CHCH2", "formula": "C3H5", "covered_by": "Si*, 15 in the cell, or 12.8 a nm²", "face": "CoSi(100)", "about": "Part of a network of reactions for the thermal atomic layer deposition of CoSi on itself. The slab was cut from the crystal at rev-vdW-DF2's lattice (a = 4.419 Å), and is 7.5 Å thick, with its lowest 50% of atoms held and Co and Si outermost. In rev-vdW-DF2 it had the lowest surface energy, by only 1 to 3%, of 29 endings of 6 low-index faces that aren't polar, each in its smallest cell, at chemical potentials midway between those of the film's equilibria with its two neighbouring solids. In rev-vdW-DF2's tests of this slab with Cl, CO and an adatom, a finer k-mesh than the energies' moved an energy of adsorption by up to 0.008 eV (0.5%), a wider cell (where the site was the same) by 0.005 eV (0.3%), and more held layers by 0.01 eV (0.7%), where the percentages are of those energies' mean size. The clean slab has no moment in rev-vdW-DF2, but r²SCAN+rVV10 has a magnetic state that is 20 meV an atom lower, which isn't used.", "method": "Plane-wave PAW DFT in our DFT code. rev-vdW-DF2 made the structures and vibrations, from starts that learned potentials proposed, and r²SCAN+rVV10, optB88-vdW and RPBE are single points on those structures. optB88-vdW is close kin to rev-vdW-DF2, so their agreement shows little. RPBE has no dispersion, so it binds large fragments too weakly, to the slab and to each other. A star marks what is adsorbed. Energies are electronic, with no zero-point energy unless they say so. PET-MAD ran with D3 dispersion. The slab is Co48Si48, with its lowest 48 atoms held, in a cell of 1.17 nm² by 25 Å, with a dipole correction. Its k-mesh is 2×2 shifted for structures and 3×3 for energies, which are extrapolated from a Gaussian smearing of 0.2 eV. Each energy had a search for lower electronic states. rev-vdW-DF2's also tested for a magnet, and the other methods have spin only where it found one. In a bond or a structure the slab's atoms are marked (s) and the layer's (l), and z is from the slab's highest atom under the layer alone. Atoms count as bonded within 1.22 times the sum of their covalent radii plus 0.1 Å, and hollows of different stacking aren't told apart. Wavenumbers are with the slab held still, so by the reduced mass the stretch of a bond to one of its atoms is too low, by up to about half where that atom is much the lighter. The layer is held still too, so the stretch of a heavy atom's bond to one of its light atoms can be several times too low. The layer serves as the surface. Its atoms stay near their places in the lowest arrangement found in which all touch the slab, and none of the slab's moves by over about 1.8 Å. Each energy is taken against that layer alone. Whatever the equation names is added to the whole layer. Whether such a layer would form, or last at a process's temperature, isn't tested here.", "the_layer_alone_in_rev-vdW-DF2": {"copies_by_their_bonds": {"Si to 1 Co and 1 Si": 6, "Si to 1 Co": 6, "Si to 1 Co and 2 Si": 3}, "contacts_of_bonding_length_between_copies": {"Si–Si": 21}}, "known_errors": ["Against 9 binding energies of H, O and small molecules on Ru, Rh and Ir, derived from measurements, the mean absolute error was 0.33 eV (29% of the mean size) in rev-vdW-DF2, 0.49 (43%) in r²SCAN+rVV10, 0.33 (29%) in optB88-vdW and 0.29 (25%) in RPBE. In rev-vdW-DF2, all of them were too strong. RPBE's error is mostly that of NH₃ and two alkanes, which it binds too weakly or not at all. In rev-vdW-DF2, 7 differences between them of over 0.2 eV (0.61 on average) were 25% off, and 100% had the right sign. So rev-vdW-DF2 missed our pass mark (0.2 eV and 25%, with differences under 50% off and 85% right in sign). Trends between faces are barely tested. No measured case had a halogen, a precursor or a large ligand, or was on Mo or a compound.", "That check is of clean faces. Among spectators only two values were checked, water's binding among O on Ru and CO's barrier to burning among O on Rh (with 0.44 of a layer, against the measured 0.5), and the mean absolute error was 0.18 eV (20% of the mean size) in rev-vdW-DF2, 0.33 (37%) in r²SCAN+rVV10, 0.18 (21%) in optB88-vdW and 0.27 (30%) in RPBE. These are too few for a pass.", "A lower arrangement may exist. A fragment that is no step's reactant has seldom had such a start.", "Of 161 random states and tops on covered faces, a search twice as long from another seed found one lower by over 0.1 eV for 29 (18%), by 1.12 eV at most, and only a higher one for 25. It found one for 1 of the 2 that had none.", "In 14 random cases with no spin in the narrower cells, VASP's r²SCAN+rVV10 gave the saddles' heights over their two ends within 0.008 eV of this program's on average (1.0% of their mean size), and 0.04 eV at worst."], "search": "The learned potential PET-MAD relaxed 112 starts, and then 64 changes to the lowest. Another learned potential relaxed the lowest again, with more starts. DFT relaxed 2 of the proposed structures.", "reaction": "3 CH4(g) → CH2CHCH2* + 3.5 H2(g)", "its_energy_eV": {"covered": {"rev-vdW-DF2": 1.99, "r²SCAN+rVV10": 2.27, "optB88-vdW": 1.88, "RPBE": 3.01, "range": "1.13 eV, 49% of their mean size (0.39 eV without RPBE)", "signs": "agree"}, "clean": {"rev-vdW-DF2": 1.83, "r²SCAN+rVV10": 2.02, "optB88-vdW": 1.83, "RPBE": 2.9}}, "rise_from_the_clean_face_eV": {"rev-vdW-DF2": 0.15, "r²SCAN+rVV10": 0.25, "optB88-vdW": 0.05, "RPBE": 0.12, "range": "0.20 eV, 140% of their mean size (0.20 eV without RPBE)", "signs": "agree"}, "in_rev-vdW-DF2": {"bonded": "C to 1 Si (×3)", "bonded_on_the_clean_face": "C to 1 Si; C to 1 Co (×2)", "bonds_to_the_slab_Å": {"C1–Si(l)": [1.91], "C4–Si(l)": [1.97], "C6–Si(l)": [1.94]}, "own_bonds_Å": {"C1–H2": 1.1, "C1–H3": 1.1, "C1–C4": 1.53, "C4–H5": 1.1, "C4–C6": 1.56, "C6–H7": 1.1, "C6–H8": 1.1}, "bader_charge_e": -1.8, "bader_charges_e": {"C1": -0.65, "H2": 0.01, "H3": 0.01, "C4": -0.55, "H5": 0.0, "C6": -0.64, "H7": 0.01, "H8": 0.0}, "work_function_eV": {"the_layer_alone": 4.51, "with_it": 4.27}, "structure_Å": "C1 0.00 0.00 3.87; H2 0.81 -0.12 4.61; H3 -0.62 0.86 4.17; C4 -0.86 -1.25 3.69; H5 -1.65 -1.32 4.46; C6 -0.03 -2.57 3.69; H7 -0.24 -3.14 4.61; H8 1.05 -2.34 3.72; Si(l) 0.68 0.36 2.12; Si(l) -1.78 -0.94 1.98; Si(l) -0.37 -3.75 2.19"}, "doubts": ["Some of these results are doubtful; see the notes after them."], "notes_on_the_results": {"doubts": ["CH2CHCH2* moves an atom of the slab or the layer by 0.95 Å, so it doesn't simply lie on the face as that was cut."]}, "run_times": ["a search for a fragment's layers with the learned potential PET-MAD (120 atoms): 4,148 s on 16 vCPUs (AMD EPYC).", "anneals by molecular dynamics, and relaxations with a learned potential, and not DFT (111 atoms): 168 s on one shared H100.", "relaxations with a learned potential, and not DFT, 2 runs (111 to 119 atoms): 1 to 23 s each on one shared H100.", "rev-vdW-DF2 relaxation of a slab in our DFT code, 6 runs (111 to 119 atoms): 69 to 130 s each on 16 vCPUs (AMD EPYC, Intel Xeon).", "rev-vdW-DF2 single point on a slab in our DFT code, with a search for lower electronic states, 4 runs (111 to 119 atoms): 29 to 859 s each on 16 vCPUs (AMD EPYC, Intel Xeon).", "a search for a fragment's poses with the learned potential PET-MAD (119 atoms): 992 s on 16 vCPUs (AMD EPYC).", "r²SCAN+rVV10 single point on a slab in our DFT code, with a search for lower electronic states, 2 runs (111 to 119 atoms): 332 to 542 s each on 16 vCPUs (Intel Xeon).", "optB88-vdW single point on a slab in our DFT code, with a search for lower electronic states, 2 runs (111 to 119 atoms): 83 to 195 s each on 16 vCPUs (Intel Xeon).", "RPBE single point on a slab in our DFT code, with a search for lower electronic states, 2 runs (111 to 119 atoms): 43 to 119 s each on 16 vCPUs (AMD EPYC, Intel Xeon).", "rev-vdW-DF2 force constants of an adsorbate by finite differences in our DFT code, 2 runs (119 atoms): 436 to 750 s each on 16 vCPUs (AMD EPYC, Intel Xeon)."]}